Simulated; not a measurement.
{"formula": "UPoO", "space_group": "P4/nmm", "property": "magnetic ground state among collinear orders", "method": {"name": "r²SCAN+rVV10", "program": "dft", "known_error": "On compounds of Ce, Yb and the actinides in our tests, it told rightly whether a magnet has a net moment or is an antiferromagnet in 29 of 41, and gave moments to 30 of 43 that have no magnetic order."}, "notes": ["The moments are spins alone, and a site's is that within a sphere whose radius is about 0.4 of its atom's shortest bond.", "The values with spin–orbit coupling rest on a further run, with no atom moved and the spins started along c. All the others leave it out. A small change in an actinide's spin doesn't show that the coupling matters little.", "The polarisation is averaged over about 0.1 eV.", "One compound that might be among its lowest competing phases, U₁₁Po₂₀ (structure by analogy, space group P4, with 31 atoms in its primitive cell), went uncalculated, so the energy above the hull may be too low.", "Nearly all the compounds of Po from which the hull is built are copies of like elements' compounds, so a missing competing phase is likelier than usual.", "A partly filled 5f shell has several states in r²SCAN, and a calculation can end in one that is up to 0.1 eV per atom above the lowest, with another gap and another ranking of the magnetic orders. In our tests, r²SCAN's volumes for metals with moments on uranium ran from 4% too small to 7% too large.", "The moments on uranium are the spins alone, without the orbital moment, which opposes the spin and is usually as large or larger. The real moments on uranium, and their order, may be quite different, and in many such metals they vanish.", "Without a U, r²SCAN+rVV10 can turn an insulating oxide or halide with moments into a metal.", "r²SCAN+rVV10 can give a metal moments that are too large, or that the real one lacks, and can choose the wrong order."], "caution": "Some of these results are doubtful; see the notes after them.", "structure": {"origin_choice": 2, "cell": {"a": 3.986, "c": 8.846}, "sites": [["U", "2c", 0.25, 0.25, 0.1391], ["Po", "2c", 0.25, 0.25, 0.6641], ["O", "2a", 0.75, 0.25, 0]], "relaxed_in": "r²SCAN+rVV10", "starting_structure": "a guess, made by putting other elements into another crystal's structure, with its cell estimated from like compounds, by learned potentials and a fit to DFT's volumes"}, "values": {"magnetic_order": "ferromagnetic", "kind_of_order_is_decided_in_this_method": false, "net_moment_μB_per_formula_unit": 2.02, "magnetisation_T": 0.33, "site_moments_μB": {"U": 1.77, "Po": -0.09, "O": -0.05}, "spin_polarisation_at_fermi_level_percent": 65, "with_spin_orbit": {"sizes_of_spin_moments_μB": {"U": 1.74}, "net_spin_moment_μB_per_formula_unit": 1.96}, "without_it_on_the_same_k_points": {"sizes_of_spin_moments_μB": {"U": 1.77}, "net_spin_moment_μB_per_formula_unit": 2.02}, "list_of_orders": [{"order": "parallel spins", "energy_meV_per_magnetic_atom": 0}, {"order": "spins opposed in none of the U–U pairs at 3.74 Å, none at 3.99 Å and all at 6.98 Å", "energy_meV_per_magnetic_atom": 0.8}, {"order": "spins opposed in all of the U–U pairs at 3.74 Å, none at 3.99 Å and none at 6.98 Å", "energy_meV_per_magnetic_atom": 11.5}, {"order": "spins opposed in all of the U–U pairs at 3.74 Å, none at 3.99 Å and all at 6.98 Å", "energy_meV_per_magnetic_atom": 12.4}]}, "ground_state": {"method": "r²SCAN+rVV10", "program": "dft", "energy_above_hull_meV_per_atom": 0}, "notes_on_the_results": {"notes": ["By their coarse meshes of k-points, the list's energies can be several meV off.", "The magnetic order is undecided, since the lowest states are too close to rank with confidence. One of them has opposed spins and no net moment, and the values are for another.", "This is the lowest state found from nine collinear starts. The list's distances and energies, per U, are from rougher runs with fewer k-points, on the structure relaxed from parallel spins. With the two compared states relaxed and with the full k-points, the best other state lies 0.7 meV per U higher. The list leaves out further states, from +18.1 up.", "It isn't a half-metal: the minority spin has a gap of 0.75 eV, but the Fermi level lies 0.17 eV below it. DFT can miss strong correlation in the 5f bands of uranium, so the real states at the Fermi level may be quite different.", "Spin–orbit coupling takes the ground state's density of states at the Fermi level from 0.21 to 1.06 per eV per atom. So large a change may come from a sharp peak, and is then unreliable."]}}